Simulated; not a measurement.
{"formula": "CaHf4(PO4)6", "space_group": "R-3", "property": "band gap under pressure", "method": {"name": "r²SCAN, from cells of slightly less and more volume with the shape and atoms relaxed, at 0 K", "program": "dft", "known_error": "In our tests of r²SCAN on nine mostly stiff crystals without moments, the gap's dE/d ln V was on average 1.0 eV from the measured one and its dE/dP 7 meV per GPa, though a soft crystal's error per GPa can be many times that."}, "notes": ["The slopes leave out spin–orbit coupling, which can change them.", "The remaining notes are on the crystal's structure and ground state.", "The gap in r²SCAN is typically 20 to 30% too narrow, by our tests."], "caution": "Some of these results are doubtful; see the notes after them.", "structure": {"cell": {"a": 8.798, "c": 22.595}, "sites": [["Ca", "3a", 0, 0, 0], ["Hf", "6c", 0, 0, 0.1482], ["Hf", "6c", 0, 0, 0.3602], ["P", "18f", 0.0096, 0.2923, 0.7474], ["O", "18f", 0.0064, 0.1958, 0.8043], ["O", "18f", 0.0097, 0.8282, 0.9162], ["O", "18f", 0.0438, 0.2131, 0.4088], ["O", "18f", 0.0456, 0.2099, 0.6938]], "relaxed_in": "r²SCAN", "starting_structure": "a guess, made by putting other elements into another crystal's structure, and relaxing or resizing it with learned potentials"}, "values": {"gap_slope_with_pressure_meV_per_GPa": null, "gap_slope_with_log_volume_eV": null, "least_direct_gap_slope_with_log_volume_eV": -7.35, "hydrostatic_bulk_modulus_GPa": 90.1}, "ground_state": {"method": "r²SCAN", "program": "dft", "energy_above_hull_meV_per_atom": 0, "band_gap_eV": 5.6, "band_gap_with_spin_orbit_eV": 5.58, "magnetic_order": "none"}, "notes_on_the_results": {"notes": ["With 2% less and more volume (steps of 0.02 in ln V), and the shape and atoms relaxed, the pressure changes by +1.60 and −2.01 GPa, which is a bulk modulus of 90.1 GPa. Each 1% of volume changes a by 0.38% and c by 0.25%.", "The r²SCAN gap changes by +141 meV when squeezed and by −162 meV when stretched. Those make no single slope, as the top of the valence bands moves to another k-point when squeezed. The squeezed side alone gives a dE/d ln V of −7.04 eV and the stretched side −8.08, and neither counts as a result.", "The least direct gap changes by +153 meV when squeezed and by −141 meV when stretched, so its dE/d ln V is −7.35 eV and its dE/dP is 81.6 meV per GPa."]}, "run_times": {"this_property": ["r²SCAN relaxation in a fixed cell, 7 runs (35 atoms, 98 k-points): from 19 s (1 step) to 44 s (6 steps) on 16 vCPUs (AMD EPYC), summing to 4.0 min.", "r²SCAN single point with band energies, 3 runs (35 atoms, 25 k-points): from 14 s to 19 s (both of those: bands at 30 k-points) on 16 vCPUs (AMD EPYC), summing to 52 s.", "Together these used 78 vCPU-minutes."]}}